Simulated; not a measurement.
{"formula": "Ag4O3", "space_group": "C2/c", "property": "magnetic ground state among collinear orders", "method": {"name": "r²SCAN", "program": "dft", "known_error": "On oxides and halides that come out as metals without a U in our tests, it told rightly whether a magnet has a net moment or is an antiferromagnet in 25 of 44, and gave moments to 32 of 38 that have no magnetic order. Its competing phases and elements may have used any of our builds. Put on one zero, their energies agreed within 0.13 meV per atom in nine of ten, but about one magnetic run in fifty ended in another state."}, "notes": ["The moments are spins alone, and a site's is that within a sphere whose radius is about 0.4 of its atom's shortest bond.", "A label such as Ag1 counts that element's sites, in the structure's order.", "Without a U, r²SCAN can turn an insulating oxide or halide with moments into a metal."], "caution": "Some of these results are doubtful; see the notes after them.", "values": {"magnetic_order": "antiferromagnetic", "kind_of_order_is_decided_in_this_method": true, "net_moment_μB_per_formula_unit": 0.0, "site_moments_μB": {"Ag1": [0.25, -0.25], "O1": [0.19, -0.19], "O2": [0.08, -0.08]}, "list_of_orders": [{"order": "parallel spins (0.1 μB on Ag)", "energy_meV_per_magnetic_atom": 0}, {"order": "spins opposed in 1/4 of the O–O pairs at 4.21 Å and 1/3 of the Ag–O pairs at 5.04 Å (0.2 μB on only 1/4 of the Ag)", "energy_meV_per_magnetic_atom": 1.1}, {"order": "spins opposed in half of the O–O pairs at 4.21 Å and none of the Ag–O pairs at 5.04 Å (0.1 μB on O)", "energy_meV_per_magnetic_atom": 6.0}, {"order": "the ground state's order (spins opposed in half of the O–O pairs at 4.21 Å and all of the Ag–O pairs at 5.04 Å)", "energy_meV_per_magnetic_atom": 6.3}]}, "structure": {"cell": {"a": 9.281, "b": 8.983, "c": 6.812, "beta": 127.71}, "sites": [["Ag", "4a", 0, 0, 0], ["Ag", "4b", 0, 0.5, 0], ["Ag", "4c", 0.25, 0.25, 0], ["Ag", "4d", 0.25, 0.25, 0.5], ["O", "4e", 0, 0.1451, 0.25], ["O", "8f", 0.2414, 0.3837, 0.2397]], "relaxed_in": "r²SCAN", "starting_structure": "a calculated one, made by putting other elements into a structure from the Materials Project or the Crystallography Open Database and relaxing it with the learned potential PET-OMat"}, "ground_state": {"method": "r²SCAN", "program": "dft", "energy_above_hull_meV_per_atom": 17}, "notes_on_the_results": {"notes": ["By their coarse meshes of k-points, the list's energies can be several meV off.", "The crystal's relaxation began in space group I4_1/amd with 14 atoms in the primitive cell, and didn't keep that symmetry.", "Spins are parallel out to 3.41 Å, and opposed in all of the Ag1–Ag1 pairs at 5.83 Å and in all at 6.46 Å. The spins form alternating (010) layers, 4.5 Å apart. In the usual tetragonal axes of the undistorted crystal, they are (110) layers. DFT often gives a metal weak moments that the real one lacks, so this one's may not be real.", "This is the lowest state found from seven collinear starts. The list's distances and energies, per magnetic atom, are from rougher runs with fewer k-points, on the structure relaxed from parallel spins. With the two compared states relaxed and with the full k-points, this state lies 19.5 meV per magnetic atom below parallel spins. The list leaves out the state without moments, which lies at +15.0. The atoms that count as magnetic here are 1/4 of the Ag.", "This order ends lower than in the list, after a relaxation that strains the crystal by up to 5.0% and shifts atoms by up to 0.18 Å."]}}